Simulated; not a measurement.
{"formula": "K2PaF7", "space_group": "C2/c", "property": "elastic stiffness", "method": {"name": "r²SCAN, from the stresses under strains of about 1% with the atoms relaxed, at 0 K", "program": "dft", "known_error": "In our tests of r²SCAN on semiconductors and insulators without moments, the bulk modulus was typically 6% from the measured one (167 crystals), and the shear modulus 4%, mostly too high (57), but no tested crystal had Pa."}, "notes": ["The constants are the independent ones, in Voigt's notation, with x along a and y in the plane of a and b.", "The first three moduli are a polycrystal's, as Hill's means of Reuss's and Voigt's bounds, and they give the sound speeds and the Debye temperature. The hydrostatic bulk modulus is a single crystal's, in the limit of zero pressure. The minimum conductivity is Cahill's estimate of what vibrations alone would carry in the same solid fully disordered, at high temperature, and isn't the crystal's.", "An elastically stable crystal can still have unstable vibrations.", "The values leave out spin–orbit coupling.", "The remaining notes are on the crystal's structure and ground state.", "Few compounds of Pa have been made, so a missing competing phase is likelier than usual.", "Where empty 5f levels set the gap, that in r²SCAN can be far narrower than a hybrid functional's, and we haven't tested it against measurement.", "With spin–orbit coupling a gap in r²SCAN is usually too narrow, so it needn't be nearer the real one than the gap without."], "caution": "Some of these results are doubtful; see the notes after them.", "structure": {"cell": {"a": 13.697, "b": 6.71, "c": 8.14, "beta": 125.32}, "sites": [["K", "8f", 0.1758, 0.008, 0.2479], ["Pa", "4e", 0, 0.5243, 0.25], ["F", "4e", 0, 0.8516, 0.25], ["F", "8f", 0.0766, 0.3647, 0.068], ["F", "8f", 0.1142, 0.2768, 0.4342], ["F", "8f", 0.1783, 0.3828, 0.8539]], "relaxed_in": "r²SCAN", "starting_structure": "a measured one from the Crystallography Open Database"}, "values": {"bulk_modulus_GPa": 39.2, "shear_modulus_GPa": 14.4, "young_modulus_GPa": 38.5, "poisson_ratio": 0.34, "elastically_stable": true, "elastic_constants_GPa": {"C11": 72.6, "C12": 26.5, "C13": 31.3, "C22": 62.4, "C23": 18.0, "C33": 76.7, "C44": 3.8, "C55": 24.0, "C66": 17.6, "C15": -6.0, "C25": 2.6, "C35": -16.5, "C46": -1.0}, "density_g_per_cm3": 4.81, "hydrostatic_bulk_modulus_GPa": 38.1, "bulk_modulus_bounds_GPa": [38.1, 40.4], "shear_modulus_bounds_GPa": [10.7, 18.1], "universal_anisotropy_index": 3.6, "bulk_over_shear_modulus": 2.72, "young_moduli_along_x_y_z_GPa": [53.4, 50.1, 53.3], "linear_compressibilities_along_x_y_z_per_TPa": [6.54, 10.2, 9.49], "longitudinal_sound_speed_km_per_s": 3.49, "transverse_sound_speed_km_per_s": 1.73, "mean_sound_speed_km_per_s": 1.94, "debye_temperature_K": 233, "minimum_lattice_thermal_conductivity_W_per_m_K": 0.63}, "ground_state": {"method": "r²SCAN", "program": "dft", "energy_above_hull_meV_per_atom": 0, "magnetic_order": "none"}, "notes_on_the_results": {"notes": ["The crystal is so anisotropic that its polycrystal's shear modulus, and what follows from that, is only a rough guide."]}, "run_times": {"this_property": ["r²SCAN relaxation in a fixed cell for the elastic constants, 9 runs (20 atoms, 72 k-points): from 13 s (3 steps) to 25 s (6 steps) on 16 vCPUs (AMD EPYC), summing to 2.8 min."]}}